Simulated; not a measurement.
{"formula": "WSe2", "space_group": "P6_3/mmc", "property": "a dopant's or impurity's charge states, levels and formation energy", "of": {"defect": "H on Se's site"}, "series": ["Guests on Se's site in WSe2 (P6_3/mmc)", "H on Se's site in different crystals"], "results": {"r²SCAN+rVV10": {"method": {"name": "r²SCAN+rVV10 supercell at one k-point, searched from several starting structures in PBEsol, corrected for its size, and set against HSE06's band edges, with the energies of the states that are stable or nearly so from a larger supercell of 114 atoms at four k-points", "program": "VASP 6.6.1 for the supercells and the alignment of the band edges, and our DFT code for the host's permittivities, gap in HSE06 and competing phases, with our own scripts for the search, the relaxations and the size correction", "known_error": "As it's run here, 16 levels of single donors were 0.12 eV from measured ones on average, or 39% of their mean depth. It gave no value for 4 more, which may be the harder ones. The tests of the method as it's run here weren't blind: the calculation, and our rules for which values count, were refined after results on those cases had been seen, though nothing was fitted to them. With earlier builds and no larger supercell, a blind test missed our pass mark on 20 donors, whose depths were 0.15 eV from measured ones on average (75% of the mean depth). Formation energies were checked only for 8 interstitial 3d metals in Si, and were 0.43 eV (16%) from measured ones on average, and mostly too low.", "formation_energies": "They are VASP's, all raised by 0.02 eV, which is our DFT code's difference from it on single points at a charge of 0, each with its own elements. That is because VASP's PAW files here are lighter."}, "values": {"host_band_gap_in_HSE06_eV": 1.5, "stable_charges": [1, 0, -1], "transition_levels": [{"charges": "+1/0", "above_valence_band_eV": 0.51, "below_conduction_band_eV": 0.99}, {"charges": "0/-1", "above_valence_band_eV": 1.0, "below_conduction_band_eV": 0.5}], "formation_energy_with_fermi_level_at_valence_band_top_eV": {"+1": 2.07, "0": 2.58, "-1": 3.58}, "formation_energy_with_fermi_level_in_mid_gap_eV": 2.58, "growth_for_these_energies": {"favours_the_defect": "most", "chemical_potentials_from_elements_at_0_K_eV": {"H": -0.71, "Se": -0.92}, "in_equilibrium_with": ["H₂ gas at 1000 K and 1 bar", "elemental W"]}, "unpaired_electrons": {"+1": 0, "0": 1, "-1": null}, "capture_of_a_carrier": {"check_of_the_relaxation_energy": {"method": "r²SCAN+rVV10 in VASP, on its own structures, corrected for each cell's size", "in_the_first_supercell_at_one_k_point_eV": 0.09, "in_114_atoms_with_four_k_points_eV": 0.09}, "charge_before": 1, "captures": "electron", "zero_phonon_line_eV": 0.99, "relaxation_energy_eV": 0.09, "mean_phonon_energy_meV": 22, "huang_rhys_factor": 4.2, "classical_barrier_to_nonradiative_capture_eV": 2.26, "emission_peak_if_radiative_eV": 0.9, "emission_width_at_300_K_eV": 0.17}}, "bader_charges": {"method": "Bader's partition of r²SCAN+rVV10's density in our DFT code, on VASP's structures and spins, in units of e. They are usually much smaller than formal charges.", "by_the_cell's_charge": {"+1": {"guest": -0.46, "atom_that_it_replaces": -0.59, "nearest_neighbours": [{"element": "W", "count": 3, "mean_charge": 1.16, "in_the_perfect_crystal": 1.17}]}, "0": {"guest": -0.44, "atom_that_it_replaces": -0.59, "nearest_neighbours": [{"element": "W", "count": 3, "mean_charge": 1.13, "in_the_perfect_crystal": 1.17}]}, "−1": {"guest": -0.4, "atom_that_it_replaces": -0.59, "nearest_neighbours": [{"element": "W", "count": 2, "mean_charge": 1.1, "in_the_perfect_crystal": 1.17}]}}}, "second_code": {"method": "Our DFT code repeated the stable states in r²SCAN+rVV10 as single points on VASP's structures and spins, with its own PAW files and its own energies of the elements. It then searched each for a lower electronic state, with the spin free and the atoms held. The structures, the band edges, any change in a larger supercell and any hydrogen-like estimate are taken from the first calculation, so those aren't checked.", "levels_above_valence_band": {"(+1/0)": {"VASP_eV": 0.51, "dft_eV": 0.52, "difference_as_percent_of_the_gap": 0.5}, "(0/−1)": {"VASP_eV": 1.0, "dft_eV": 1.02, "difference_as_percent_of_the_gap": 0.9}}, "formation_energy_from_the_elements_in_mid_gap": {"VASP_eV": 2.77, "dft_eV": 2.79, "difference_as_percent": 0.6}, "search_by_charge": {"+1": "It found no state more than 0.05 eV lower.", "0": "It found no state more than 0.05 eV lower.", "−1": "It found no state more than 0.05 eV lower."}}, "g0w0": {"method": "Our DFT code ran G₀W₀ from r²SCAN, without spin–orbit coupling, on the host's own cell, with a k-mesh of 5×5×2, and on the defect's closed shells, with the supercell's 54 sites and one k-point. A closed shell's quasiparticle gives the level with the atoms held, and our own code corrects that for the cell's size, taking its charge as a point. It also adds the change that treating the layers as dielectric slabs makes to r²SCAN+rVV10's level in that cell. VASP's energy of the relaxation that follows is added where an electron leaves, and subtracted where one arrives. A level that takes several electrons at once is the mean of its steps. These levels weren't converged in the cell's size or checked against measurements, and a d or f level can depend strongly on the functional from which G₀W₀ starts.", "host's_gap_eV": 1.48, "levels": {"(+1/0)": {"r²SCAN+rVV10's_level_as_percent_of_HSE06's_gap": 34, "G₀W₀'s_level_above_its_valence_band_eV": 0.48, "as_percent_of_its_gap": 32, "steps": [{"from_charge": 1, "to_charge": 0, "G₀W₀'s_level_with_the_atoms_held_eV": 0.56, "r²SCAN+rVV10's_relaxation_energy_eV": 0.09}]}, "(0/−1)": {"r²SCAN+rVV10's_level_as_percent_of_HSE06's_gap": 67, "G₀W₀'s_level_above_its_valence_band_eV": 1.01, "as_percent_of_its_gap": 69, "steps": [{"from_charge": -1, "to_charge": 0, "G₀W₀'s_level_with_the_atoms_held_eV": 0.81, "r²SCAN+rVV10's_relaxation_energy_eV": 0.19, "change_in_a_larger_supercell_eV": 0.01}]}}}}, "HSE06": {"method": {"name": "HSE06 supercell at one k-point, with the atoms relaxed from where r²SCAN+rVV10 left them after a search in PBEsol, and corrected for its size, with r²SCAN+rVV10's changes of energy in a larger supercell of 114 atoms at four k-points", "program": "Our DFT code, after the semilocal runs in VASP 6.6.1, with our own scripts for the search, the relaxations and the size correction", "known_error": "As it's run here, 19 levels of single donors were 0.10 eV from measured ones on average, or 32% of their mean depth. It gave no value for 1 more, which may be the harder ones. The tests of the method as it's run here weren't blind: the calculation, and our rules for which values count, were refined after results on those cases had been seen, though nothing was fitted to them. With an earlier build of VASP, no larger supercell and the atoms held, a blind test missed our pass mark on 20 donors, whose depths were 0.13 eV from measured ones on average (59% of the mean depth)."}, "values": {"host_band_gap_eV": 1.51, "stable_charges": [1, 0, -1], "transition_levels": [{"charges": "+1/0", "above_valence_band_eV": 0.46, "below_conduction_band_eV": 1.06}, {"charges": "0/-1", "above_valence_band_eV": 0.97, "below_conduction_band_eV": 0.54}]}}, "DD-RSH-CAM": {"method": {"name": "DD-RSH-CAM supercell at one k-point, with the atoms relaxed from where r²SCAN+rVV10 left them after a search in PBEsol, and corrected for its size, with r²SCAN+rVV10's changes of energy in a larger supercell of 114 atoms at four k-points", "program": "Our DFT code, after the semilocal runs in VASP 6.6.1, with our own scripts for the search, the relaxations and the size correction", "known_error": "As it's run here, 20 levels of single donors were 0.15 eV from measured ones on average, or 50% of their mean depth, and mostly too deep. The tests of the method as it's run here weren't blind: the calculation, and our rules for which values count, were refined after results on those cases had been seen, though nothing was fitted to them. With an earlier build of VASP, no larger supercell and the atoms held, a blind test missed our pass mark on 17 donors, whose depths were 0.19 eV from measured ones on average (79% of the mean depth)."}, "values": {"host_band_gap_eV": 1.51, "stable_charges": [1, 0, -1], "transition_levels": [{"charges": "+1/0", "above_valence_band_eV": 0.48, "below_conduction_band_eV": 1.03}, {"charges": "0/-1", "above_valence_band_eV": 0.99, "below_conduction_band_eV": 0.52}]}}}, "formation_energy_from_the_elements_in_mid_gap": {"about": "The guest comes from its element at 0 K, and any atom that it replaces returns to its own, so no compound limits their chemical potentials. The Fermi level is in the middle of HSE06's gap, and each method has its own lowest charge there. The elements have r²SCAN's structures and magnetic orders in each method, but for weak moments and moves worth under 0.05 eV, and any change that r²SCAN found in a larger supercell is added in each. Unless it's noted otherwise, the r²SCAN and rev-vdW-DF2 values are VASP's, shifted by our DFT code's difference from it on single points in r²SCAN. The HSE06 value comes from the same code and supercells as its levels, with no dispersion forces. The rev-vdW-DF2 value comes from single points in VASP on r²SCAN's structures and spins, at each charge within 0.5 eV of the lowest in r²SCAN. HSE06's and rev-vdW-DF2's formation energies haven't been checked against measurements.", "r²SCAN+rVV10": {"program": "VASP, shifted towards our DFT code", "charge": 0, "energy_eV": 2.79}, "HSE06": {"program": "our DFT code", "charge": 0, "energy_eV": 2.72, "by_charge_with_fermi_level_at_valence_band_top_eV": {"+1": 2.27, "0": 2.72, "−1": 3.7}}, "rev-vdW-DF2": {"program": "VASP, shifted towards our DFT code", "charge": 0, "energy_eV": 2.73}, "agreement": {"on_the_sign": "they agree", "spread_eV": 0.07, "spread_as_percent_of_the_mean_size": 3}}, "explaining_quantities": {"about": "These are for the first supercell, and the charges that came out stable, except those whose energy is only an estimate. Each functional relaxes from the last one's structure, and stops once it's predicted to gain under 8 meV more (16 in r²SCAN, after its first step), so distances may be a few hundredths of an Å off its own minimum, or still the last one's. One k-point can split bonds that should be equal, by as much as 6% for a soft centre in a narrow gap, and so a splitting of that size doesn't show a real distortion. A guest's move off its site may be false too. Orbitals are Kohn–Sham ones at the supercell's one k-point, which misses the band edges, and count from that functional's own valence-band top with no correction for the cell's charge, so they aren't transition levels. The nearest atoms needn't all be bonded.", "host_band_edges_on_r²SCAN+rVV10's_structure_with_the_mean_potentials_aligned": {"r²SCAN+rVV10": {"valence_band_top_eV": 0.0, "conduction_band_bottom_eV": 1.12}, "HSE06": {"valence_band_top_eV": -0.2, "conduction_band_bottom_eV": 1.3}}, "host_static_permittivity_in_r²SCAN_principal_values": [6.3, 14.6, 14.6], "r²SCAN+rVV10": {"moments_and_shares": "within VASP's atomic spheres", "nearest_atoms_of_the_replaced_atom_Å": {"W": [2.52, 2.53, 2.53]}, "by_charge": {"+1": {"no_atom_moved_in_this_functional": true, "nearest_atoms_Å": {"W": [2.04, 2.06, 2.06]}, "guest_off_its_site_Å": 0.74, "largest_move_of_a_host_atom_Å": 0.08, "the_cell's_moment_μB": 0, "highest_filled_orbital": {"eV": -0.32, "percent_on_the_guest": 0}, "lowest_empty_orbital": {"eV": 0.3, "percent_on_the_guest": 0}}, "0": {"no_atom_moved_in_this_functional": true, "nearest_atoms_Å": {"W": [2.01, 2.03, 2.11]}, "guest_off_its_site_Å": 0.78, "largest_move_of_a_host_atom_Å": 0.13, "the_cell's_moment_μB": 1, "moment_on_the_guest_μB": -0.01, "highest_filled_orbital": {"eV": 0.31, "percent_on_the_guest": 0}, "lowest_empty_orbital": {"eV": 0.85, "percent_on_the_guest": 0}}, "-1": {"is_settled": false, "nearest_atoms_Å": {"W": [1.82, 2.11, 2.37]}, "guest_off_its_site_Å": 0.83, "largest_move_of_a_host_atom_Å": 0.23, "the_cell's_moment_μB": 0, "highest_filled_orbital": {"eV": 0.69, "percent_on_the_guest": 1}, "lowest_empty_orbital": {"eV": 1.5, "percent_on_the_guest": 0}}}}, "HSE06": {"moments_and_shares": "Hirshfeld's and Voronoi's, in our DFT code", "nearest_atoms_of_the_replaced_atom_Å": {"W": [2.52, 2.52, 2.52]}, "by_charge": {"+1": {"no_atom_moved_in_this_functional": true, "nearest_atoms_Å": {"W": [2.04, 2.05, 2.06]}, "guest_off_its_site_Å": 0.74, "largest_move_of_a_host_atom_Å": 0.08, "the_cell's_moment_μB": 0, "highest_filled_orbital": {"eV": -0.36, "percent_on_the_guest": 0}, "lowest_empty_orbital": {"eV": 0.67, "percent_on_the_guest": 10}}, "0": {"nearest_atoms_Å": {"W": [2.03, 2.06, 2.09]}, "guest_off_its_site_Å": 0.74, "largest_move_of_a_host_atom_Å": 0.13, "the_cell's_moment_μB": 1, "moment_on_the_guest_μB": 0.02, "highest_filled_orbital": {"eV": 0.22, "percent_on_the_guest": 10}, "lowest_empty_orbital": {"eV": 1.23, "percent_on_the_guest": 10}}, "-1": {"nearest_atoms_Å": {"W": [2.04, 2.07, 2.08]}, "guest_off_its_site_Å": 0.77, "largest_move_of_a_host_atom_Å": 0.08, "the_cell's_moment_μB": 2, "moment_on_the_guest_μB": 0.04, "highest_filled_orbital": {"eV": 0.73, "percent_on_the_guest": 10}, "lowest_empty_orbital": {"eV": 1.92, "percent_on_the_guest": 4}}}}, "DD-RSH-CAM": {"moments_and_shares": "Hirshfeld's and Voronoi's, in our DFT code", "nearest_atoms_of_the_replaced_atom_Å": {"W": [2.52, 2.52, 2.52]}, "by_charge": {"+1": {"nearest_atoms_Å": {"W": [2.06, 2.07, 2.07]}, "guest_off_its_site_Å": 0.7, "largest_move_of_a_host_atom_Å": 0.08, "the_cell's_moment_μB": 0, "highest_filled_orbital": {"eV": -0.35, "percent_on_the_guest": 0}, "lowest_empty_orbital": {"eV": 0.71, "percent_on_the_guest": 10}}, "0": {"nearest_atoms_Å": {"W": [2.02, 2.05, 2.08]}, "guest_off_its_site_Å": 0.75, "largest_move_of_a_host_atom_Å": 0.13, "the_cell's_moment_μB": 1, "moment_on_the_guest_μB": 0.02, "highest_filled_orbital": {"eV": 0.24, "percent_on_the_guest": 10}, "lowest_empty_orbital": {"eV": 1.24, "percent_on_the_guest": 10}}, "-1": {"nearest_atoms_Å": {"W": [2.03, 2.07, 2.08]}, "guest_off_its_site_Å": 0.79, "largest_move_of_a_host_atom_Å": 0.09, "the_cell's_moment_μB": 2, "moment_on_the_guest_μB": 0.04, "highest_filled_orbital": {"eV": 0.73, "percent_on_the_guest": 10}, "lowest_empty_orbital": {"eV": 1.92, "percent_on_the_guest": 4}}}}}, "structure": {"host": {"relaxed_in": "r²SCAN+rVV10", "relaxed_by": "our DFT code", "cell": {"a": 3.3, "c": 13.151}, "sites": [["W", "2c", "1/3", "2/3", 0.25], ["Se", "4f", "1/3", "2/3", 0.6234]], "starting_structure": "a measured one from the Crystallography Open Database"}, "defect_in_r²SCAN+rVV10": {"supercell_vectors_Å": [[9.9, 0.0, 0.0], [4.95, 8.574, 0.0], [0.0, 0.0, 13.151]], "the_16_nearest_atoms_from_the_guest_by_charge_Å": {"+1": [["W", -1.57, -0.92, 0.92], ["W", 0.0, 1.84, 0.93], ["W", 1.59, -0.93, 0.93], ["Se", 0.0, -0.01, 2.65], ["Se", 1.62, 2.8, -0.77], ["Se", -3.24, 0.0, -0.76], ["Se", 3.24, -0.01, -0.76], ["Se", -1.62, 2.8, -0.77], ["Se", -1.61, -2.82, -0.76], ["Se", 1.63, -2.81, -0.77], ["W", -3.25, 1.89, 0.89], ["W", 0.02, -3.77, 0.89], ["W", 3.27, 1.89, 0.9], ["Se", -3.28, -0.03, 2.54], ["Se", 1.63, 2.85, 2.56], ["Se", 3.29, -0.03, 2.55]], "0": [["W", 1.54, -0.89, 0.94], ["W", -1.65, -0.77, 0.89], ["W", -0.15, 1.9, 0.91], ["Se", -0.07, 0.07, 2.64], ["Se", 3.15, 0.05, -0.78], ["Se", 1.55, -2.75, -0.79], ["Se", -1.69, -2.71, -0.77], ["Se", 1.51, 2.87, -0.77], ["Se", -3.33, 0.09, -0.79], ["Se", -1.73, 2.88, -0.8], ["W", -0.06, -3.72, 0.87], ["W", 3.2, 1.96, 0.87], ["W", -3.36, 1.98, 0.88], ["Se", 3.23, 0.06, 2.54], ["Se", -1.74, -2.75, 2.5], ["Se", 1.59, -2.81, 2.55]], "-1, not settled": [["W", 1.36, -0.68, 1.0], ["W", -1.85, -0.42, 0.92], ["W", -0.42, 2.12, 0.96], ["Se", -0.24, 0.31, 2.7], ["Se", 1.36, -2.52, -0.75], ["Se", 2.96, 0.28, -0.72], ["Se", -1.87, -2.42, -0.7], ["Se", 1.28, 3.09, -0.7], ["W", -0.23, -3.49, 0.92], ["Se", -3.53, 0.37, -0.77], ["Se", -1.95, 3.12, -0.76], ["W", 3.01, 2.2, 0.92], ["Se", 1.4, -2.59, 2.61], ["Se", 3.05, 0.3, 2.59], ["Se", -1.92, -2.47, 2.53], ["Se", 1.36, -0.63, -3.96]]}}}, "notes": {"on all the methods": ["Charges from +1 to −1 were calculated, in a supercell of 54 atoms whose images lie 9.9 Å apart. There, at one mean-value k-point, away from Γ, VASP relaxed 25 defect structures with PBEsol, and then, with r²SCAN+rVV10, the best at each charge that the defect held. A relaxation stops, often at its first step in the second functional, once it is predicted to gain under 4 meV more in the first or 8 meV in the second (16 after its first step), and that gain is counted. One that runs out of steps may have up to 50 meV left. The size correction (after Kumagai and Oba) uses a static permittivity of 6.4 to 14.6 by axis. That correction takes the crystal as uniform, and served for the search's comparisons of sites, structures and spins in PBEsol and r²SCAN+rVV10, and for relaxation energies. For the formation energies and levels it was then replaced, in each functional and supercell, by a like correction for a Gaussian charge in a stack of dielectric slabs, one for each layer, with 0.7 Å of vacuum between them and the same overall permittivities. That includes a dipole across the nearest gap between layers, whose size was matched to the far atoms' potentials. None of the tests against measurements used the slabs. Of the structures in PBEsol, 12 began from random distortions, at charges of +1, 0 and −1. Where PBEsol left other forms near the best there, the lowest few were relaxed in r²SCAN+rVV10 too. Last, two in PBEsol began from the best structure of a nearby charge. That stage found no clearly lower state that is counted. Since the first supercell's size can decide between close structures, two more of them, at a charge of 0, were relaxed in r²SCAN+rVV10 in a larger one too. No clearly lower state came of that.", "Only the nearest neighbours are listed, so longer bonds may be left out.", "Every value leaves out spin–orbit coupling, which in r²SCAN+rVV10 narrows the host's gap by 0.08 eV (7%).", "The host was relaxed with its symmetry kept. On a coarser k-mesh that both codes took, VASP's gap with the supercell's PAW files differs from our DFT code's in HSE06 by +0.019 eV (+1.3%), and in DD-RSH-CAM by +0.040 eV (+2.7%).", "DD-RSH-CAM's share of exact exchange comes from the electronic permittivity in r²SCAN, and wasn't made self-consistent. Fitted to the screening in the random-phase approximation on r²SCAN's bands, its inverse range is 1.36 Å⁻¹.", "The search can still miss a lower structure. In 91 settled defects of a random sample, twelve further random starting structures at each charge that they held lowered the least energy at some Fermi level by over 0.1 eV in 11, in r²SCAN's first supercell. The median of those falls was 0.4 eV (17% of the gap), and the largest 1.9 eV. Counting unstable charges too, 27 of 424 states fell by over 0.1 eV. This record's values include no such further random structures.", "To scale any error here, 0.1 eV is 6.7% of this crystal's gap in HSE06. The tests and other runs of ours that the methods' notes cite mostly used earlier builds of the programs."], "on r²SCAN+rVV10": ["Aligned by the mean electrostatic potential, HSE06's valence-band top lies 0.20 eV below r²SCAN+rVV10's, and its conduction-band bottom 0.18 eV above r²SCAN+rVV10's, whose gap is 1.12 eV with the supercell's settings. Unless it is said below, a deep level stays put while those edges move, so its depth changes by that edge's shift.", "With r²SCAN+rVV10, VASP also relaxed the states that are stable or nearly so in a larger supercell, of 114 atoms whose images lie 14.4 Å apart, and corrected them likewise. That changed their energies by −0.06 eV at +1, −0.06 eV at 0 and −0.05 eV at −1. In that cell they and the perfect crystal were last relaxed with four k-points in place of one, which by itself changed their energies by up to 0.01 eV. The results include those changes, while the structures and the relaxation that follows a capture are the first cell's. Any other charge takes the change of the nearest one that was repeated. Counting from the valence-band top, the first cell alone gave (+1/0) at 0.51 eV; (0/−1) at 0.99 eV.", "At a charge of +1, it has 3 W at 2.04 to 2.06 Å, where Se had 3 W at 2.53 Å, and lies 0.7 Å off the site. At a charge of 0, with one unpaired electron and 74% of the atoms' spin on two W, it has 3 W at 2.01 to 2.11 Å, where Se had 3 W at 2.53 Å, and lies 0.8 Å off the site. At a charge of −1, it has 3 W at 1.82 to 2.37 Å, where Se had 3 W at 2.53 Å, and lies 0.8 Å off the site.", "At a charge of +1 the defect can capture an electron from the conduction-band bottom, which frees 0.99 eV. The atoms then move, by 1.9 amu^½ Å in mass-weighted distance, and give 0.09 eV to phonons, so the emission peaks at 0.90 eV. By the forces that set off that motion, the phonons' mean energy is 22 meV, and so the Huang–Rhys factor is 4.2. That makes the band 0.10 eV wide at half its height in the cold, and 0.17 eV at 300 K. The two states' parabolas cross 2.3 eV up, which is the classical barrier to capture without light. Any error in HSE06's gap passes into these energies. Stiff modes rule the phonons' mean energy, so the Huang–Rhys factor is a lower bound. In our tests of an earlier version of this method in GaN, emission peaks were 0.15 to 0.9 eV too low, or 4 to 26% of its gap.", "Each layer's mean position in its plane was held, since in a supercell one defect can make whole layers slide, as it couldn't in a large crystal. The spin isn't settled, since in the first supercell, with two unpaired electrons the charge of −1 lies only about 0.05 eV higher than with none.", "H₂ is taken as no richer than at 1000 K and 1 bar, and all else is at 0 K.", "The chemical potentials rest on energies at 0 K in r²SCAN+rVV10, by our DFT code, of the elements, the host and any competing phases, each relaxed within its symmetry and searched for lower magnetic states in small cells. Those phases were picked from lists of known and predicted crystals by earlier calculations and learned potentials' estimates, so one may have been missed. Unmeasured cells that seem to be only the host with a little of the guest weren't counted."], "on HSE06": ["Our DFT code then relaxed the perfect cell and four of the defect's structures in HSE06, on the same lattice but without dispersion forces. The perfect cell's atoms moved by up to 0.01 Å, which gained 0.03 eV, and the defect's structures were given the same moves beforehand. The valence-band top and the gap of 1.51 eV are HSE06's by our DFT code for the crystal's own cell, whose atoms were relaxed likewise, but on a k-mesh and with its symmetry kept. That widened the gap by 0.01 eV.", "At each structure's end our DFT code searched for a lower electronic state, with the net spin free. The atoms were held in that search, so it can miss a state that is lower only once they have moved. For the states that count it found none more than 0.03 eV lower.", "With r²SCAN+rVV10, VASP also relaxed the states that are stable or nearly so in a larger supercell, of 114 atoms whose images lie 14.4 Å apart, and corrected them likewise. That changed their energies by −0.06 eV at +1, −0.06 eV at 0 and −0.05 eV at −1. In that cell they and the perfect crystal were last relaxed with four k-points in place of one, which by itself changed their energies by up to 0.01 eV. HSE06 wasn't run in that cell, and its energies at those charges are given the same changes. Any other charge takes the change of the nearest one that was repeated.", "As the Fermi level rises through the gap, the defect's charge goes from +1 to 0, then −1. (+1/0) lies 0.46 eV above the valence-band top and 1.06 eV below the conduction-band bottom. (0/−1) lies 0.97 eV above the valence-band top and 0.54 eV below the conduction-band bottom.", "Counting from the valence-band top, the study from r²SCAN+rVV10's energies, in HSE06's gap of 1.50 eV on r²SCAN's structure, has (+1/0) at 0.51 eV; (0/−1) at 1.00 eV.", "At a charge of +1, it has 3 W at 2.05 Å, where Se had 3 W at 2.52 Å, and lies 0.7 Å off the site. At a charge of −1, with two unpaired electrons and 80% of the atoms' spin on three W, it has 3 W at 2.04 to 2.08 Å, where Se had 3 W at 2.52 Å, and lies 0.8 Å off the site.", "The defect's own relaxation in HSE06 gained 0.00 eV at +1, 0.01 eV at 0 and 0.01 eV at −1.", "At a charge of −1 the defect can capture a hole from the valence-band top, which frees 0.97 eV. The atoms then move, by 2.1 amu^½ Å in mass-weighted distance, and give 0.09 eV to phonons, so the emission peaks at 0.88 eV. By the forces that set off that motion, the phonons' mean energy is 19 meV, and so the Huang–Rhys factor is 5.0. That makes the band 0.10 eV wide at half its height in the cold, and 0.17 eV at 300 K. The two states' parabolas cross 2.1 eV up, which is the classical barrier to capture without light. Any error in HSE06's gap passes into these energies. Stiff modes rule the phonons' mean energy, so the Huang–Rhys factor is a lower bound. This hybrid's light, as it's calculated here, wasn't checked against measurement. This capture's relaxation rests on one k-point in the first supercell, and has no usable check on more. ", "Each layer's mean position in its plane was held, since in a supercell one defect can make whole layers slide, as it couldn't in a large crystal."], "on DD-RSH-CAM": ["Our DFT code then relaxed the perfect cell and four of the defect's structures in DD-RSH-CAM, on the same lattice but without dispersion forces. The perfect cell's atoms moved by up to 0.01 Å, which gained 0.02 eV, and the defect's structures were given the same moves beforehand. The valence-band top and the gap of 1.51 eV are DD-RSH-CAM's by our DFT code for the crystal's own cell, whose atoms were relaxed likewise, but on a k-mesh and with its symmetry kept. That widened the gap by 0.01 eV. DD-RSH-CAM's share of exact exchange falls from 100% at short range to 8% at long range, which is the inverse of the crystal's electronic permittivity, and is half way between at 0.4 Å. Where a band edge is made of d levels whose shell isn't full, DD-RSH-CAM's gap can be far too wide: by 1 to 3 eV in the monoxides from MnO to NiO (Liu et al., 2020, J. Phys.: Condens. Matter 32, 015502). In our tests it is 0.7 eV too wide in TiO₂, whose shell is empty, and in LiCoO₂, whose cobalt has no moment, it is 6.5 eV where HSE06 gives 4.2.", "At each structure's end our DFT code searched for a lower electronic state, with the net spin free. The atoms were held in that search, so it can miss a state that is lower only once they have moved. For the states that count it found none more than 0.03 eV lower.", "With r²SCAN+rVV10, VASP also relaxed the states that are stable or nearly so in a larger supercell, of 114 atoms whose images lie 14.4 Å apart, and corrected them likewise. That changed their energies by −0.06 eV at +1, −0.06 eV at 0 and −0.05 eV at −1. In that cell they and the perfect crystal were last relaxed with four k-points in place of one, which by itself changed their energies by up to 0.01 eV. DD-RSH-CAM wasn't run in that cell, and its energies at those charges are given the same changes. Any other charge takes the change of the nearest one that was repeated.", "As the Fermi level rises through the gap, the defect's charge goes from +1 to 0, then −1. (+1/0) lies 0.48 eV above the valence-band top and 1.03 eV below the conduction-band bottom. (0/−1) lies 0.99 eV above the valence-band top and 0.52 eV below the conduction-band bottom.", "Counting from the valence-band top, the study from r²SCAN+rVV10's energies, in HSE06's gap of 1.5 eV, has (+1/0) at 0.51 eV; (0/−1) at 1.00 eV. That puts (+1/0) 0.99 eV and (0/−1) 0.50 eV below HSE06's conduction-band bottom.", "At a charge of +1, it has 3 W at 2.07 Å, where Se had 3 W at 2.52 Å, and lies 0.7 Å off the site. At a charge of 0, with one unpaired electron and 69% of the atoms' spin on two W, it has 3 W at 2.02 to 2.08 Å, where Se had 3 W at 2.52 Å, and lies 0.8 Å off the site. At a charge of −1, with two unpaired electrons and 79% of the atoms' spin on three W, it has 3 W at 2.03 to 2.08 Å, where Se had 3 W at 2.52 Å, and lies 0.8 Å off the site.", "The defect's own relaxation in DD-RSH-CAM gained 0.01 eV at +1, 0.01 eV at 0 and 0.01 eV at −1.", "At a charge of −1 the defect can capture a hole from the valence-band top, which frees 0.99 eV. The atoms then move, by 2.1 amu^½ Å in mass-weighted distance, and give 0.09 eV to phonons, so the emission peaks at 0.90 eV. By the forces that set off that motion, the phonons' mean energy is 19 meV, and so the Huang–Rhys factor is 4.7. That makes the band 0.10 eV wide at half its height in the cold, and 0.16 eV at 300 K. The two states' parabolas cross 2.2 eV up, which is the classical barrier to capture without light. Any error in DD-RSH-CAM's gap passes into these energies. Stiff modes rule the phonons' mean energy, so the Huang–Rhys factor is a lower bound. This hybrid's light, as it's calculated here, wasn't checked against measurement. This capture's relaxation rests on one k-point in the first supercell, and has no usable check on more. ", "Each layer's mean position in its plane was held, since in a supercell one defect can make whole layers slide, as it couldn't in a large crystal."]}, "run_times": ["HSE06 single point, with a search for lower states, in our DFT code (54 atoms): 1,055 s on 8 vCPUs (Intel Xeon).", "HSE06 relaxation, with a search for lower states, in our DFT code, 2 runs (54 atoms): 567 to 2,002 s each on 8 vCPUs (AMD EPYC, Intel Xeon).", "HSE06 band edges of the host in our DFT code, 2 runs (6 atoms): 9 to 20 s each on 16 vCPUs (AMD EPYC, Intel Xeon).", "HSE06 relaxation of the host's own cell in our DFT code (6 atoms): 26 s on 8 vCPUs (Intel Xeon).", "HSE06 relaxation, with a search for lower states, in our DFT code, 4 runs (54 atoms): 18 to 30 s each on one H200.", "DD-RSH-CAM single point, with a search for lower states, in our DFT code (54 atoms): 1,277 s on 8 vCPUs (Intel Xeon).", "DD-RSH-CAM relaxation, with a search for lower states, in our DFT code, 2 runs (54 atoms): 365 to 4,213 s each on 8 vCPUs (AMD EPYC, Intel Xeon).", "DD-RSH-CAM band edges of the host in our DFT code, 2 runs (6 atoms): 11 to 24 s each on 16 vCPUs (AMD EPYC, Intel Xeon).", "DD-RSH-CAM relaxation of the host's own cell in our DFT code (6 atoms): 17 s on 8 vCPUs (Intel Xeon).", "DD-RSH-CAM relaxation, with a search for lower states, in our DFT code, 4 runs (54 atoms): 29 to 44 s each on one H200.", "HSE06 single point, with a search for lower states, in our DFT code (54 atoms): 25 s on one H200.", "DD-RSH-CAM single point, with a search for lower states, in our DFT code (54 atoms): 36 s on one H200.", "HSE06 single point of a reference in our DFT code, 2 runs (2 to 3 atoms): 5 to 26 s each on 8 vCPUs (AMD EPYC).", "r²SCAN+rVV10 single point, with a search for lower states, in our DFT code, 4 runs (54 atoms): 116 to 188 s each on 8 vCPUs (AMD EPYC, Intel Xeon).", "r²SCAN+rVV10 single point of a reference in our DFT code, 2 runs (2 to 3 atoms): 4 to 6 s each on 8 vCPUs (AMD EPYC, Intel Xeon).", "G₀W₀ of the host in our DFT code (6 atoms): 11 s on 16 vCPUs (AMD EPYC).", "G₀W₀ of a doped supercell in our DFT code, 2 runs (54 atoms): 67 to 147 s each on 16 vCPUs (AMD EPYC, Intel Xeon)."]}